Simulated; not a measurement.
{"formula": "CuBS2", "space_group": "I-42d", "property": "Pockels effect", "method": {"name": "r²SCAN perturbation theory for χ⁽²⁾, the Raman tensors, the Born charges and the vibrations at Γ, in a clamped cell at 0 K and at low optical frequency", "program": "The DFT code, with our own scripts for combining those by Veithen, Gonze and Ghosez's formula", "known_error": "In our tests on ten bulk crystals with gaps over 1.5 eV in r²SCAN, a main entry was typically 16% from the measured one and 0.6 to 1.3 times it, but three or four times off against films of AlN and GaN, and other entries were rougher."}, "notes": ["r is in Voigt's notation, with x, y and z along a, b and c. Symmetry gives the entries that aren't listed, and all change sign in the inverted crystal.", "Each largest value is over all polarisations of the light and directions of the field. The field's sense, which isn't given, is the one that makes r positive, and its parts' signs follow that.", "A field E changes the refractive index n by −n³rE/2.", "Where copper's 3d shell is filled, it lies too high in r²SCAN, which tends to make the gap far too narrow, so the electrons' response may be several times too large.", "The remaining notes are on the crystal's structure and ground state.", "r²SCAN puts Cu's and Ag's filled d levels too high, so such a compound's gap is typically 0.6 to 1.1 eV too narrow, and can close."], "structure": {"cell": {"a": 4.988, "c": 9.041}, "sites": [["Cu", "4a", 0, 0, 0], ["B", "4b", 0, 0, 0.5], ["S", "8d", 0.303, 0.25, 0.125]], "relaxed_in": "r²SCAN", "starting_structure": "a calculated one from the Materials Project"}, "values": {"largest_r_pm_per_V": 0.78, "largest_n3r_pm_per_V": 16.9, "largest_n3r_over_the_permittivity_along_the_field_pm_per_V": 1.87, "of_the_largest_r": {"light_polarised": "at θ = 47° from z and φ = 45° from x", "field": "at θ = 77° from z and φ = 45° from x", "electrons_part_pm_per_V": 0.54, "ions_part_pm_per_V": 0.25, "clamped_permittivity_along_the_field": 9.02, "vibrations_that_give_most": [{"frequency_cm-1": 204, "part_pm_per_V": 0.16, "kinetic_energy": "53% on Cu and 39% on S"}, {"frequency_cm-1": 574, "part_pm_per_V": 0.14, "kinetic_energy": "84% on B and 16% on S"}, {"frequency_cm-1": 351, "part_pm_per_V": -0.07, "kinetic_energy": "85% on S and 13% on B"}]}, "r_pm_per_V": {"r41": -0.76, "r63": -0.34}, "electrons_parts_pm_per_V": {"r41": -0.49, "r63": -0.48}, "ions_parts_pm_per_V": {"r41": -0.27, "r63": 0.13}, "refractive_indices_for_light_polarised": {"across c": 2.806, "along c": 2.758}}, "ground_state": {"method": "r²SCAN", "program": "dft", "energy_above_hull_meV_per_atom": 0, "magnetic_order": "none"}, "notes_on_the_results": {"notes": ["The electrons' response keeps r²SCAN's own gap, which is about 2.0 eV on its k-mesh, though a mesh can miss the band edges. The cell is clamped, as above its acoustic resonances, so the part that a piezoelectric strain adds is left out.", "The product n³r is largest for about the same light and field as r.", "The ratio of n³r to the clamped permittivity along the field is largest for about the same light and field as r."]}, "run_times": {"this_property": ["r²SCAN DFPT Raman tensors and χ⁽²⁾ with their ground state (8 atoms, 5×5×5 k-mesh, 8×8×8 k-mesh for the field's response in a reduced basis): 8.1 min on 16 vCPUs (AMD EPYC).", "r²SCAN DFPT Γ-point phonons, permittivity and Born charges with their ground state (8 atoms, 128 k-points, 128-point k-mesh for the field's response in a reduced basis): 2.1 min on 16 vCPUs (AMD EPYC).", "Together these used 2.7 vCPU-hours."]}}